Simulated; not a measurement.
{"formula": "Cs2SnGe3O9", "space_group": "P6_3/m", "property": "relaxed structure and formation energy", "method": {"name": "r²SCAN", "program": "dft", "known_error": "On oxides and halides in our tests, it missed measured formation enthalpies by 0.07 eV per atom and volumes by 1% on average. Its competing phases and elements may have used any of our builds. Put on one zero, their energies agreed within 0.13 meV per atom in nine of ten, but about one magnetic run in fifty ended in another state."}, "notes": ["A learned potential took the relaxation's first steps, and DFT finished it. No distortion of lower symmetry was looked for, except any that an order of spins or orbitals brings, so the crystal may be unstable against one.", "The values with spin–orbit coupling rest on a further run, with no atom moved. All the others leave it out.", "The hull is built from a list of measured and predicted phases of these elements, in the same method. Most of those were relaxed by a learned potential and then loosely by DFT, which in a few left the potential's cell as it was.", "A label such as O1 counts that element's sites, in the structure's order.", "The formation energy is relative to bcc Cs, grey Sn, diamond Ge and O₂ molecules.", "Our list of phases has no other structure of this formula, so none was compared.", "The gap in r²SCAN is typically 20 to 30% too narrow, by our tests."], "values": {"formation_energy_eV_per_atom": -1.936, "energy_above_hull_meV_per_atom": 0, "cohesive_energy_eV_per_atom": 4.72, "band_gap_eV": 3.59, "gap_is_direct": false, "least_direct_gap_eV": 3.77, "density_g_per_cm3": 5.09, "volume_Å3_per_atom": 16.24, "magnetic_order": "none", "formation_energy_with_spin_orbit_eV_per_atom": -1.934, "band_gap_with_spin_orbit_eV": 3.59, "least_direct_gap_with_spin_orbit_eV": 3.76, "dimensions_of_bonding": 3, "is_polar": false, "nearest_neighbours_Å": {"Ge–O": 1.72, "Sn–O": 2.05, "Cs–O": 3.08}, "neighbours": {"Cs": "12 O at 3.08 to 3.65 Å", "Sn": "6 O at 2.05 Å [SnO₆ octahedron]", "Ge": "4 O (2 at 1.72, 1 at 1.77 and 1 at 1.80 Å) [GeO₄ tetrahedron, angles 102 to 119°]", "O1": "2 Ge at 1.77 and 1.80 Å (132° apart) and 4 Cs (2 at 3.29 and 2 at 3.65 Å)", "O2": "1 Ge at 1.72 Å, 1 Sn at 2.05 Å (Ge–O–Sn 141°) and 2 Cs at 3.08 and 3.26 Å"}, "shortest_distances_of_other_pairs_Å": {"Ge–Ge": 3.26, "Sn–Ge": 3.56, "Cs–Ge": 3.76}, "lowest_mixture_of_other_formulas": [{"formula": "Cs2Ge4O9", "space_group": "P6_3/m", "share_of_atoms": 0.5, "formation_energy_eV_per_atom": -1.894, "structure_is_by_analogy": true}, {"formula": "Cs2Ge2O5", "space_group": "C2/c", "share_of_atoms": 0.3, "formation_energy_eV_per_atom": -1.916, "structure_is_by_analogy": true}, {"formula": "SnO2", "space_group": "P4_2/mnm", "share_of_atoms": 0.2, "formation_energy_eV_per_atom": -1.869, "structure_is_from": "the Materials Project"}], "energy_above_that_mixture_meV_per_atom": -40}, "measured": ["Measured at an unlisted temperature: a = 7.288 Å and c = 10.472 Å (Choisnet et al., Journal of Solid State Chemistry, 1973; COD 1001117). The relaxed volume is 1.1% larger. In the measured cell, the relaxed fractional coordinates put every atom within 0.11 Å of its measured place.", "Measured: volume 16.06 Å³/atom (diffraction)."], "structure": {"cell": {"a": 7.316, "c": 10.511}, "sites": [["Cs", "4f", "1/3", "2/3", 0.0592], ["Sn", "2b", 0, 0, 0], ["Ge", "6h", 0.3742, 0.2336, 0.25], ["O", "6h", 0.4951, 0.076, 0.25], ["O", "12i", 0.031, 0.2466, 0.6088]], "relaxed_in": "r²SCAN", "before_relaxation": {"source": "a measured one from the Crystallography Open Database", "space_group": "P6_3/m", "cell": {"a": 7.288, "c": 10.472}, "sites": [["Cs", "4f", "1/3", "2/3", 0.0615], ["Sn", "2b", 0, 0, 0], ["Ge", "6h", 0.3827, 0.2332, 0.25], ["O", "6h", 0.4927, 0.0657, 0.25], ["O", "12i", 0.0216, 0.2377, 0.6167]]}}, "notes_on_the_results": {"notes": ["Through its 6 O, Sn shares corners with 6 Ge. Through its 4 O, Ge shares corners with 2 Sn and 2 Ge (Ge–O–Ge 132°). That count leaves out Cs.", "The relaxed crystal is itself among the listed phases, one from the Materials Project, and the Materials Project or the COD lists a sample in its space group.", "No moments survive from a start with parallel spins.", "The band gap is indirect, from M to Γ. The least direct gap lies at Γ."]}, "run_times": {"relaxation_and_ground_state": ["r²SCAN single point, 2 runs (30 atoms): 11 s (48 k-points, spin-polarised) and 11 s (100 k-points) on 16 vCPUs (AMD EPYC).", "r²SCAN single point (30 atoms, 18 k-points): 17 s on 4 vCPUs (AMD EPYC).", "r²SCAN relaxation (30 atoms, 48 k-points, 4 steps): 12 s on 16 vCPUs (AMD EPYC).", "r²SCAN single point with band energies, 2 runs (30 atoms, 48 k-points): 7 s (bands at 10 k-points) and 15 s (bands at 25 k-points) on 16 vCPUs (AMD EPYC).", "r²SCAN+SOC single point with band energies (30 atoms, 18 k-points, bands at 8 k-points): 20 s on 16 vCPUs (AMD EPYC).", "Together these used 21 vCPU-minutes."]}}